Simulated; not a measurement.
{"formula": "CsAlS3", "space_group": "Cc", "property": "electric field gradients and quadrupole couplings", "method": {"name": "r²SCAN+rVV10", "program": "dft", "known_error": "In our tests on 74 crystals, 83 quadrupole couplings of various elements lay typically 10% from the measured ones, and within 25% four times in five, though small ones can be far off."}, "notes": ["The gradients are for atoms at rest. Vzz is the tensor's principal value of largest size. A coupling is the size of eQVzz/h, for the isotope's tabulated quadrupole moment Q (Stone, IAEA, INDC(NDS)-0833, 2021). A site's number counts its element's sites in the structure's order.", "The remaining notes are on the crystal's structure and ground state.", "The gap in r²SCAN+rVV10 is typically 20 to 30% too narrow, by our tests."], "caution": "Some of these results are doubtful; see the notes after them.", "values": {"sites": {"Cs": {"Vzz_1e21_V_per_m2": -3.99, "asymmetry": 0.85, "isotope": "133Cs", "quadrupole_coupling_size_MHz": 0.331, "highest_NQR_line_MHz": 0.065}, "Al": {"Vzz_1e21_V_per_m2": -0.94, "asymmetry": 0.77, "Vzz_axis": "at 24° to its shortest bond (to S)", "isotope": "27Al", "quadrupole_coupling_size_MHz": 3.35, "highest_NQR_line_MHz": 0.92}, "S1": {"Vzz_1e21_V_per_m2": -6.55, "asymmetry": 0.3, "isotope": "33S", "quadrupole_coupling_size_MHz": 11.0, "highest_NQR_line_MHz": 5.58}, "S2": {"Vzz_1e21_V_per_m2": 26.0, "asymmetry": 0.42, "isotope": "33S", "quadrupole_coupling_size_MHz": 43.7, "highest_NQR_line_MHz": 22.5}, "S3": {"Vzz_1e21_V_per_m2": 26.8, "asymmetry": 0.34, "isotope": "33S", "quadrupole_coupling_size_MHz": 45.0, "highest_NQR_line_MHz": 22.9}}}, "structure": {"cell": {"a": 7.617, "b": 12.603, "c": 6.337, "beta": 109.69}, "sites": [["Cs", "4a", 0, 0.1644, 0], ["Al", "4a", 0.0463, 0.4806, 0.6166], ["S", "4a", 0.2164, 0.4251, 0.9582], ["S", "4a", 0.2917, 0.0772, 0.6167], ["S", "4a", 0.4395, 0.1655, 0.9058]], "relaxed_in": "r²SCAN+rVV10", "starting_structure": "a calculated one from the Alexandria database"}, "ground_state": {"method": "r²SCAN+rVV10", "program": "dft", "energy_above_hull_meV_per_atom": 30, "magnetic_order": "none"}, "notes_on_the_results": {"notes": ["By Löwdin's projections, Al's p orbital along the axis of Vzz holds 0.56 electrons, and the two across it 0.54 each on average. These counts move charge from anions to cations, so they compare only between sites with like neighbours, and to about 0.03 electron. In our tests an imbalance of under 0.2 electron followed the gradient poorly.", "Where the asymmetry is near 1, Vzz's sign and axis say little.", "The remaining notes are on the crystal's structure and ground state.", "Another structure of this formula, one built by analogy with a form of CsGaS₃, in space group P2_1/c, lies 9 meV per atom below the crystal."]}, "run_times": {"this_property": ["r²SCAN+rVV10 single point with electric field gradients (10 atoms, 150 k-points): 15 s on 16 vCPUs (Intel Xeon).", "r²SCAN+rVV10 single point (10 atoms, 150 k-points): 18 s on 16 vCPUs (Intel Xeon).", "Together these used 8.8 vCPU-minutes."]}}